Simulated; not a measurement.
{"formula": "Cu3CrSe4", "space_group": "P-43m", "property": "magnetic ground state among collinear orders", "method": {"name": "r²SCAN", "program": "dft", "known_error": "On metals of V to Ni other than oxides and halides in our tests, it told rightly whether a magnet has a net moment or is an antiferromagnet in 82 of 96, made strong magnets' net moments 14% too large on average, and gave moments to 13 of 22 that have no magnetic order. Its competing phases and elements may have used one too. Put on one zero, their energies agreed within 0.13 meV per atom in nine of ten, but about one magnetic run in fifty ended in another state."}, "notes": ["The moments are spins alone, and a site's is that within a sphere whose radius is about 0.4 of its atom's shortest bond.", "The polarisation is averaged over about 0.1 eV.", "In our tests r²SCAN made most magnetic metals' net moments too large, a few by over half. A weak moment can be several times too large, and even a large one may not be real.", "Without a U, r²SCAN can turn an insulating sulfide or selenide with moments into a metal, as r²SCAN did GaV₄S₈ in our tests, though most such metals had no gap in HSE06 either."], "caution": "Some of these results are doubtful; see the notes after them.", "structure": {"cell": {"a": 5.595}, "sites": [["Cu", "3c", 0, 0.5, 0.5], ["Cr", "1b", 0.5, 0.5, 0.5], ["Se", "4e", 0.2587, 0.2587, 0.2587]], "relaxed_in": "r²SCAN", "starting_structure": "a calculated one, made by putting other elements into a structure from the Materials Project or the Crystallography Open Database and relaxing it with the learned potential PET-OMat"}, "values": {"magnetic_order": "ferromagnetic", "kind_of_order_is_decided_in_this_method": true, "net_moment_μB_per_formula_unit": 1.0, "magnetisation_T": 0.067, "site_moments_μB": {"Cu": -0.12, "Cr": 1.76, "Se": -0.09}, "spin_polarisation_at_fermi_level_percent": 97, "whole_band_gap_of_the_insulating_spin_eV": 1.65, "list_of_orders": [{"order": "parallel spins", "energy_meV_per_magnetic_atom": 0}, {"order": "spins opposed in 1/6 of the Cr–Cr pairs at 5.60 Å", "energy_meV_per_magnetic_atom": 18.0}, {"order": "spins opposed in 1/3 of the Cr–Cr pairs at 5.60 Å", "energy_meV_per_magnetic_atom": 32}, {"order": "spins opposed in 2/3 of the Cr–Cr pairs at 5.60 Å", "energy_meV_per_magnetic_atom": 78}, {"order": "spins opposed in all of the Cr–Cr pairs at 5.60 Å", "energy_meV_per_magnetic_atom": 117}]}, "ground_state": {"method": "r²SCAN", "program": "dft", "energy_above_hull_meV_per_atom": 45}, "notes_on_the_results": {"notes": ["By their coarse meshes of k-points, the list's energies can be several meV off.", "This is the lowest state found from 13 collinear starts. The list's distances and energies, per Cr, are from rougher runs with fewer k-points, on the structure relaxed from parallel spins. With the two compared states relaxed and with the full k-points, the best other state of short period lies 17.7 meV per Cr higher. An order that turns over less often, as with two layers up and two down, lies closer to parallel spins, at +16.1 meV per Cr with the full k-points, but isn't counted as the best other state. The list leaves out the state without moments, which lies at +560.", "It is a half-metal, with its gap in the minority spin."]}}